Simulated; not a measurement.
{"material": "amorphous B₀.₉Y₀.₁O₁.₅ on GaN", "family": "amorphous insulators on GaN and silicon carbide", "design": {"channel": "GaN", "host": "B", "guest": "Y", "share": 0.1, "nitrogen": 0}, "what": "one periodic stack of amorphous B₀.₉Y₀.₁O₁.₅ and GaN(0001), with two interfaces", "formula": "Ga120Y5B47H18N120O87", "method": "Quenched from the melt with the learned potential PET-MAD, and partly relaxed in r²SCAN with the channel's inner planes held. The barriers use this stack's line-up, HSE06 edges for the channel, and dielectric-dependent PBE0 edges for the vibrating glass. The channel is two mirrored halves, whose backs are capped with hydrogen and face each other across a gap.", "check_against_measurements": {"summary": "Barriers for holes were compared with 18 photoemission values from three groups, mostly of simple oxides on GaN. A change of insulator within one group's values was 0.63 eV off, against 1.03 eV for predicting no change, but among the metal oxides alone it was hardly better than predicting no change. Barriers for electrons failed the same check (1.6 eV off, no better than no change), and oxynitrides, the interface's own dipole and the other properties are unchecked.", "properties": {"barrier for holes": {"bar": "missed, with an error in a change of 0.63 eV, where 0.5 was allowed and predicting no change gives 1.03", "least_change_taken_as_resolved": "0.65 eV"}}, "failed": {"barrier for electrons": "an error in a change of 1.63 eV, against a bar of 0.50 and 1.60 for predicting no change"}}, "known_limit": "Against 12 measured cases on GaN and SiC, ten of this method's conduction edges were within about 0.8 eV, as often high as low. MgO's was about 3 eV too low, and that of an oxide of Al and Ti 1.5 eV too high. So a change in the barrier for electrons between insulators was no better than predicting none.", "caveats": ["By our own rule, a cell is partly crystallised if its cations' strongest Bragg peak is over half a perfect crystal's. Glassy ones have 0.15 to 0.4 of it, and some lie between.", "The hybrid's gaps of these glasses can miss those of real films by about 2 eV either way. Silica's is 9.9 eV against a measured 8.9 (Afanas'ev and Stesmans, 2000), and MgO's barriers on GaN are 2.3 eV for holes and 0.1 for electrons, against a measured 1.2 and 2.8 (Supardan and colleagues, 2019)."], "quench_ps": 13.8, "partly_crystallised": false, "strongest_bragg_peak_of_the_cations": 0.133, "barriers_ev": {"electrons": 2.866, "holes": 3.19}, "r2scan_gap_at_one_k_point_ev": 2.317, "largest_force_left_ev_angstrom": 0.374, "structure_from_learned_potential": {"lattice_angstrom": [[9.567, 5.524, 0.0], [-9.567, 5.524, 0.0], [0.0, 0.0, 46.945]], "sites_fractional": [["Ga", 0.0011, 0.4992, 0.5966], ["Ga", 0.165, 0.8323, 0.599], ["Ga", 0.997, 0.003, 0.5935], ["Ga", 0.167, 0.3339, 0.5971], ["Ga", 0.3295, 0.664, 0.5966], ["Ga", 0.3264, 0.1626, 0.5972], ["Ga", 0.5001, 0.5003, 0.5949], ["Ga", 0.6677, 0.8314, 0.598], ["Ga", 0.5012, 0.0013, 0.5985], ["Ga", 0.6624, 0.323, 0.6005], ["Ga", 0.8214, 0.656, 0.5992], ["Ga", 0.8349, 0.1654, 0.5964], ["N", 0.167, 0.6691, 0.5834], ["N", 0.3313, 0.9971, 0.5844], ["N", 0.1658, 0.1688, 0.582], ["N", 0.3326, 0.5008, 0.5832], ["N", 0.4987, 0.8312, 0.5856], ["N", 0.4974, 0.3278, 0.5848], ["N", 0.6666, 0.668, 0.5824], ["N", 0.8289, 0.9969, 0.5824], ["N", 0.6683, 0.164, 0.5835], ["N", 0.8295, 0.4926, 0.5851], ["N", 0.994, 0.829, 0.5861], ["N", 0.001, 0.3328, 0.5833], ["Ga", 0.1668, 0.6673, 0.5422], ["Ga", 0.3331, 0.9992, 0.5429], ["Ga", 0.1675, 0.1679, 0.5414], ["Ga", 0.3331, 0.5001, 0.542], ["Ga", 0.5003, 0.8334, 0.5431], ["Ga", 0.5003, 0.3319, 0.5429], ["Ga", 0.6676, 0.6677, 0.5419], ["Ga", 0.832, 0.9995, 0.5416], ["Ga", 0.6669, 0.1669, 0.5426], ["Ga", 0.8321, 0.4983, 0.5433], ["Ga", 0.999, 0.8315, 0.5431], ["Ga", 0.0003, 0.3332, 0.5422], ["N", 0.0, 0.5, 0.5287], ["N", 0.1667, 0.8333, 0.5287], ["N", 0.0, 0.0, 0.5287], ["N", 0.1667, 0.3333, 0.5287], ["N", 0.3333, 0.6667, 0.5287], ["N", 0.3333, 0.1667, 0.5287], ["N", 0.5, 0.5, 0.5287], ["N", 0.6667, 0.8333, 0.5287], ["N", 0.5, 0.0, 0.5287], ["N", 0.6667, 0.3333, 0.5287], ["N", 0.8333, 0.6667, 0.5287], ["N", 0.8333, 0.1667, 0.5287], ["Ga", 0.0, 0.5, 0.487], ["Ga", 0.1667, 0.8333, 0.487], ["Ga", 0.0, 0.0, 0.487], ["Ga", 0.1667, 0.3333, 0.487], ["Ga", 0.3333, 0.6667, 0.487], ["Ga", 0.3333, 0.1667, 0.487], ["Ga", 0.5, 0.5, 0.487], ["Ga", 0.6667, 0.8333, 0.487], ["Ga", 0.5, 0.0, 0.487], ["Ga", 0.6667, 0.3333, 0.487], ["Ga", 0.8333, 0.6667, 0.487], ["Ga", 0.8333, 0.1667, 0.487], ["N", 0.1667, 0.6667, 0.4734], ["N", 0.3333, 1.0, 0.4734], ["N", 0.1667, 0.1667, 0.4734], ["N", 0.3333, 0.5, 0.4734], ["N", 0.5, 0.8333, 0.4734], ["N", 0.5, 0.3333, 0.4734], ["N", 0.6667, 0.6667, 0.4734], ["N", 0.8333, 1.0, 0.4734], ["N", 0.6667, 0.1667, 0.4734], ["N", 0.8333, 0.5, 0.4734], ["N", 0.0, 0.8333, 0.4734], ["N", 1.0, 0.3333, 0.4734], ["Ga", 0.1667, 0.6667, 0.4317], ["Ga", 0.3333, 1.0, 0.4317], ["Ga", 0.1667, 0.1667, 0.4317], ["Ga", 0.3333, 0.5, 0.4317], ["Ga", 0.5, 0.8333, 0.4317], ["Ga", 0.5, 0.3333, 0.4317], ["Ga", 0.6667, 0.6667, 0.4317], ["Ga", 0.8333, 1.0, 0.4317], ["Ga", 0.6667, 0.1667, 0.4317], ["Ga", 0.8333, 0.5, 0.4317], ["Ga", 0.0, 0.8333, 0.4317], ["Ga", 1.0, 0.3333, 0.4317], ["N", 0.0, 0.5, 0.4181], ["N", 0.1667, 0.8333, 0.4181], ["N", 0.0, 0.0, 0.4181], ["N", 0.1667, 0.3333, 0.4181], ["N", 0.3333, 0.6667, 0.4181], ["N", 0.3333, 0.1667, 0.4181], ["N", 0.5, 0.5, 0.4181], ["N", 0.6667, 0.8333, 0.4181], ["N", 0.5, 0.0, 0.4181], ["N", 0.6667, 0.3333, 0.4181], ["N", 0.8333, 0.6667, 0.4181], ["N", 0.8333, 0.1667, 0.4181], ["Ga", 0.0, 0.5, 0.3764], ["Ga", 0.1667, 0.8333, 0.3764], ["Ga", 0.0, 0.0, 0.3764], ["Ga", 0.1667, 0.3333, 0.3764], ["Ga", 0.3333, 0.6667, 0.3764], ["Ga", 0.3333, 0.1667, 0.3764], ["Ga", 0.5, 0.5, 0.3764], ["Ga", 0.6667, 0.8333, 0.3764], ["Ga", 0.5, 0.0, 0.3764], ["Ga", 0.6667, 0.3333, 0.3764], ["Ga", 0.8333, 0.6667, 0.3764], ["Ga", 0.8333, 0.1667, 0.3764], ["N", 0.1667, 0.6667, 0.3627], ["N", 0.3333, 1.0, 0.3627], ["N", 0.1667, 0.1667, 0.3627], ["N", 0.3333, 0.5, 0.3627], ["N", 0.5, 0.8333, 0.3627], ["N", 0.5, 0.3333, 0.3627], ["N", 0.6667, 0.6667, 0.3627], ["N", 0.8333, 1.0, 0.3627], ["N", 0.6667, 0.1667, 0.3627], ["N", 0.8333, 0.5, 0.3627], ["N", 0.0, 0.8333, 0.3627], ["N", 1.0, 0.3333, 0.3627], ["H", 0.3333, 1.0, 0.341], ["H", 0.1667, 0.1667, 0.341], ["H", 0.3333, 0.5, 0.341], ["H", 0.5, 0.8333, 0.341], ["H", 0.6667, 0.6667, 0.341], ["H", 0.6667, 0.1667, 0.341], ["H", 0.8333, 0.5, 0.341], ["H", 0.0, 0.8333, 0.341], ["H", 1.0, 0.3333, 0.341], ["Ga", 0.9939, 0.4975, 0.0025], ["Ga", 0.1652, 0.8201, 0.9967], ["Ga", 0.0042, 0.9984, 0.003], ["Ga", 0.1658, 0.3286, 0.0004], ["Ga", 0.3303, 0.6641, 0.0001], ["Ga", 0.3265, 0.1583, 0.0024], ["Ga", 0.5005, 0.4958, 0.9986], ["Ga", 0.6672, 0.8437, 0.9975], ["Ga", 0.4985, 0.0057, 0.9971], ["Ga", 0.6696, 0.3389, 0.0042], ["Ga", 0.8331, 0.6738, 0.999], ["Ga", 0.836, 0.1645, 0.0013], ["N", 0.1625, 0.6591, 0.0149], ["N", 0.3285, 0.99, 0.0131], ["N", 0.1686, 0.1684, 0.0159], ["N", 0.3346, 0.4966, 0.0123], ["N", 0.4971, 0.837, 0.012], ["N", 0.4977, 0.3292, 0.0144], ["N", 0.6622, 0.6705, 0.0115], ["N", 0.8352, 0.9983, 0.0146], ["N", 0.6681, 0.1681, 0.0131], ["N", 0.8328, 0.508, 0.0152], ["N", 0.0053, 0.8308, 0.0133], ["N", 0.0007, 0.3325, 0.014], ["Ga", 0.1666, 0.6667, 0.0555], ["Ga", 0.3323, 0.997, 0.0546], ["Ga", 0.1672, 0.1673, 0.0564], ["Ga", 0.3337, 0.4995, 0.0546], ["Ga", 0.4999, 0.8342, 0.0541], ["Ga", 0.4991, 0.3332, 0.0558], ["Ga", 0.6661, 0.6677, 0.0541], ["Ga", 0.833, 0.9989, 0.0556], ["Ga", 0.6661, 0.1656, 0.0552], ["Ga", 0.8341, 0.5023, 0.0562], ["Ga", 0.0017, 0.8322, 0.0548], ["Ga", 0.0006, 0.3332, 0.0555], ["N", 0.0, 0.5, 0.069], ["N", 0.1667, 0.8333, 0.069], ["N", 0.0, 0.0, 0.069], ["N", 0.1667, 0.3333, 0.069], ["N", 0.3333, 0.6667, 0.069], ["N", 0.3333, 0.1667, 0.069], ["N", 0.5, 0.5, 0.069], ["N", 0.6667, 0.8333, 0.069], ["N", 0.5, 0.0, 0.069], ["N", 0.6667, 0.3333, 0.069], ["N", 0.8333, 0.6667, 0.069], ["N", 0.8333, 0.1667, 0.069], ["Ga", 0.0, 0.5, 0.1106], ["Ga", 0.1667, 0.8333, 0.1106], ["Ga", 0.0, 0.0, 0.1106], ["Ga", 0.1667, 0.3333, 0.1106], ["Ga", 0.3333, 0.6667, 0.1106], ["Ga", 0.3333, 0.1667, 0.1106], ["Ga", 0.5, 0.5, 0.1106], ["Ga", 0.6667, 0.8333, 0.1106], ["Ga", 0.5, 0.0, 0.1106], ["Ga", 0.6667, 0.3333, 0.1106], ["Ga", 0.8333, 0.6667, 0.1106], ["Ga", 0.8333, 0.1667, 0.1106], ["N", 0.1667, 0.6667, 0.1243], ["N", 0.3333, 1.0, 0.1243], ["N", 0.1667, 0.1667, 0.1243], ["N", 0.3333, 0.5, 0.1243], ["N", 0.5, 0.8333, 0.1243], ["N", 0.5, 0.3333, 0.1243], ["N", 0.6667, 0.6667, 0.1243], ["N", 0.8333, 1.0, 0.1243], ["N", 0.6667, 0.1667, 0.1243], ["N", 0.8333, 0.5, 0.1243], ["N", 0.0, 0.8333, 0.1243], ["N", 1.0, 0.3333, 0.1243], ["Ga", 0.1667, 0.6667, 0.166], ["Ga", 0.3333, 1.0, 0.166], ["Ga", 0.1667, 0.1667, 0.166], ["Ga", 0.3333, 0.5, 0.166], ["Ga", 0.5, 0.8333, 0.166], ["Ga", 0.5, 0.3333, 0.166], ["Ga", 0.6667, 0.6667, 0.166], ["Ga", 0.8333, 1.0, 0.166], ["Ga", 0.6667, 0.1667, 0.166], ["Ga", 0.8333, 0.5, 0.166], ["Ga", 0.0, 0.8333, 0.166], ["Ga", 1.0, 0.3333, 0.166], ["N", 0.0, 0.5, 0.1796], ["N", 0.1667, 0.8333, 0.1796], ["N", 0.0, 0.0, 0.1796], ["N", 0.1667, 0.3333, 0.1796], ["N", 0.3333, 0.6667, 0.1796], ["N", 0.3333, 0.1667, 0.1796], ["N", 0.5, 0.5, 0.1796], ["N", 0.6667, 0.8333, 0.1796], ["N", 0.5, 0.0, 0.1796], ["N", 0.6667, 0.3333, 0.1796], ["N", 0.8333, 0.6667, 0.1796], ["N", 0.8333, 0.1667, 0.1796], ["Ga", 0.0, 0.5, 0.2213], ["Ga", 0.1667, 0.8333, 0.2213], ["Ga", 0.0, 0.0, 0.2213], ["Ga", 0.1667, 0.3333, 0.2213], ["Ga", 0.3333, 0.6667, 0.2213], ["Ga", 0.3333, 0.1667, 0.2213], ["Ga", 0.5, 0.5, 0.2213], ["Ga", 0.6667, 0.8333, 0.2213], ["Ga", 0.5, 0.0, 0.2213], ["Ga", 0.6667, 0.3333, 0.2213], ["Ga", 0.8333, 0.6667, 0.2213], ["Ga", 0.8333, 0.1667, 0.2213], ["N", 0.1667, 0.6667, 0.2349], ["N", 0.3333, 1.0, 0.2349], ["N", 0.1667, 0.1667, 0.2349], ["N", 0.3333, 0.5, 0.2349], ["N", 0.5, 0.8333, 0.2349], ["N", 0.5, 0.3333, 0.2349], ["N", 0.6667, 0.6667, 0.2349], ["N", 0.8333, 1.0, 0.2349], ["N", 0.6667, 0.1667, 0.2349], ["N", 0.8333, 0.5, 0.2349], ["N", 0.0, 0.8333, 0.2349], ["N", 1.0, 0.3333, 0.2349], ["H", 0.3333, 1.0, 0.2567], ["H", 0.1667, 0.1667, 0.2567], ["H", 0.3333, 0.5, 0.2567], ["H", 0.5, 0.8333, 0.2567], ["H", 0.6667, 0.6667, 0.2567], ["H", 0.6667, 0.1667, 0.2567], ["H", 0.8333, 0.5, 0.2567], ["H", 0.0, 0.8333, 0.2567], ["H", 1.0, 0.3333, 0.2567], ["O", 0.7375, 0.33, 0.7036], ["B", 0.2027, 0.2824, 0.7989], ["O", 0.7212, 0.5237, 0.766], ["O", 0.0827, 0.9699, 0.8986], ["O", 0.3478, 0.8574, 0.7802], ["B", 0.07, 0.1435, 0.9515], ["B", 0.0465, 0.6204, 0.6895], ["O", 0.7369, 0.8323, 0.6861], ["B", 0.7425, 0.2424, 0.8333], ["O", 0.1967, 0.1301, 0.7185], ["O", 0.5732, 0.5384, 0.8815], ["B", 0.8191, 0.7365, 0.9346], ["B", 0.5422, 0.1749, 0.8074], ["B", 0.0124, 0.2939, 0.7306], ["O", 0.5802, 0.135, 0.7316], ["O", 0.1938, 0.8031, 0.8179], ["O", 0.7369, 0.6207, 0.9181], ["B", 0.6308, 0.1936, 0.7044], ["B", 0.8247, 0.6759, 0.8422], ["B", 0.9334, 0.2807, 0.8626], ["O", 0.2266, 0.8948, 0.7263], ["B", 0.2812, 0.2367, 0.6991], ["B", 0.1548, 0.5874, 0.6491], ["O", 0.9574, 0.5276, 0.7093], ["O", 0.276, 0.2621, 0.7774], ["O", 0.3678, 0.6613, 0.794], ["O", 0.3378, 0.5054, 0.673], ["O", 0.7231, 0.6601, 0.825], ["O", 0.0233, 0.1776, 0.7346], ["O", 0.4423, 0.5071, 0.7791], ["O", 0.4802, 0.2486, 0.8161], ["B", 0.8516, 0.3592, 0.7853], ["O", 0.5137, 0.7399, 0.6651], ["O", 0.8448, 0.7206, 0.9617], ["Y", 0.8357, 0.7199, 0.7847], ["O", 0.1165, 0.1696, 0.8144], ["O", 0.5403, 0.1439, 0.7794], ["Y", 0.3568, 0.0956, 0.7484], ["O", 0.7194, 0.0592, 0.9195], ["B", 0.6463, 0.147, 0.7598], ["B", 0.4553, 0.4936, 0.8653], ["B", 0.1342, 0.0497, 0.6449], ["B", 0.5458, 0.4275, 0.6977], ["O", 0.664, 0.9075, 0.9611], ["O", 0.1576, 0.7527, 0.9596], ["O", 0.861, 0.155, 0.6346], ["O", 0.2924, 0.6343, 0.9625], ["B", 0.1112, 0.8233, 0.7389], ["O", 0.5137, 0.0162, 0.6369], ["O", 0.2522, 0.0725, 0.8618], ["B", 0.0941, 0.8259, 0.6611], ["B", 0.0814, 0.5064, 0.7621], ["O", 0.4218, 0.2961, 0.7026], ["O", 0.4287, 0.3896, 0.8447], ["B", 0.5682, 0.3859, 0.9502], ["O", 0.5636, 0.1241, 0.681], ["O", 0.2391, 0.9933, 0.7857], ["O", 0.0422, 0.0282, 0.9655], ["O", 0.1467, 0.7982, 0.6376], ["B", 0.8107, 0.4097, 0.9496], ["O", 0.6161, 0.5069, 0.7208], ["O", 0.1519, 0.6047, 0.6779], ["O", 0.1933, 0.6381, 0.761], ["B", 0.1978, 0.6613, 0.9492], ["O", 0.7636, 0.5937, 0.6357], ["O", 0.0193, 0.3565, 0.8837], ["B", 0.6314, 0.5299, 0.6463], ["B", 0.709, 0.6093, 0.8893], ["O", 0.5077, 0.0799, 0.9592], ["O", 0.7926, 0.2502, 0.861], ["O", 0.2978, 0.6407, 0.6384], ["O", 0.1251, 0.2802, 0.9612], ["B", 0.573, 0.1407, 0.6507], ["O", 0.3241, 0.14, 0.9637], ["O", 0.0895, 0.9472, 0.665], ["B", 0.4049, 0.3738, 0.7717], ["O", 0.8198, 0.3447, 0.8142], ["O", 0.0247, 0.1226, 0.9229], ["O", 0.5047, 0.451, 0.9602], ["O", 0.2119, 0.2639, 0.679], ["O", 0.8662, 0.8688, 0.9228], ["O", 0.7178, 0.8502, 0.636], ["O", 0.6307, 0.2691, 0.6382], ["B", 0.6189, 0.4637, 0.7477], ["O", 0.6119, 0.1373, 0.8271], ["O", 0.7691, 0.8752, 0.774], ["Y", 0.6199, 0.166, 0.9036], ["B", 0.0461, 0.1604, 0.8388], ["B", 0.9861, 0.9813, 0.9152], ["B", 0.6562, 0.8081, 0.6616], ["B", 0.1268, 0.0386, 0.8735], ["O", 0.8002, 0.3594, 0.9232], ["O", 0.9559, 0.7231, 0.8277], ["O", 0.491, 0.2303, 0.8667], ["O", 0.1409, 0.5791, 0.9243], ["O", 0.9097, 0.0665, 0.6759], ["O", 0.7815, 0.2656, 0.7644], ["O", 0.5163, 0.5196, 0.633], ["B", 0.9213, 0.0928, 0.6475], ["B", 0.4676, 0.2925, 0.843], ["O", 0.947, 0.9558, 0.7143], ["O", 0.2624, 0.1151, 0.6342], ["O", 0.8209, 0.6595, 0.8711], ["O", 0.5136, 0.2669, 0.9325], ["O", 0.9275, 0.2957, 0.7101], ["B", 0.3029, 0.718, 0.7787], ["B", 0.3753, 0.0968, 0.8748], ["O", 0.9721, 0.2289, 0.8401], ["O", 0.0903, 0.4029, 0.7483], ["O", 0.4021, 0.0206, 0.8924], ["O", 0.0328, 0.7321, 0.6831], ["B", 0.7144, 0.9473, 0.7685], ["B", 0.2543, 0.8883, 0.7948], ["B", 0.7349, 0.0318, 0.9472], ["O", 0.1905, 0.3537, 0.6354], ["O", 0.0023, 0.7633, 0.7537], ["B", 0.876, 0.3861, 0.7075], ["O", 0.606, 0.4705, 0.6728], ["O", 0.0381, 0.0766, 0.8607], ["O", 0.4904, 0.3433, 0.7567], ["B", 0.4384, 0.1494, 0.9523], ["O", 0.9294, 0.4443, 0.9647], ["O", 0.0388, 0.5107, 0.6344], ["B", 0.2496, 0.3772, 0.6608], ["B", 0.0518, 0.0864, 0.7213], ["B", 0.0803, 0.7234, 0.8347], ["O", 0.09, 0.6476, 0.8555], ["Y", 0.9887, 0.3289, 0.931], ["B", 0.8636, 0.9464, 0.6913], ["O", 0.3637, 0.5374, 0.8688], ["B", 0.3447, 0.5287, 0.7928], ["Y", 0.2007, 0.5791, 0.8804], ["O", 0.0207, 0.0638, 0.6329], ["O", 0.2271, 0.416, 0.804], ["B", 0.3904, 0.6294, 0.6589], ["O", 0.972, 0.4818, 0.7792], ["O", 0.6552, 0.0168, 0.7633], ["O", 0.6975, 0.4102, 0.9637], ["O", 0.8341, 0.1541, 0.962]]}, "structure_after_r2scan": {"lattice_angstrom": [[9.567, 5.524, 0.0], [-9.567, 5.524, 0.0], [0.0, 0.0, 46.945]], "sites_fractional": [["Ga", 0.003, 0.5018, 0.5969], ["Ga", 0.1658, 0.835, 0.5991], ["Ga", 0.9987, 0.0062, 0.5934], ["Ga", 0.1696, 0.3372, 0.597], ["Ga", 0.3316, 0.6676, 0.5966], ["Ga", 0.3284, 0.1655, 0.597], ["Ga", 0.5021, 0.5019, 0.5957], ["Ga", 0.6705, 0.8348, 0.5983], ["Ga", 0.5027, 0.0047, 0.5989], ["Ga", 0.6631, 0.3264, 0.6001], ["Ga", 0.8238, 0.6591, 0.5992], ["Ga", 0.8365, 0.1689, 0.596], ["N", 0.1687, 0.672, 0.5835], ["N", 0.3327, 0.9993, 0.5846], ["N", 0.1675, 0.1716, 0.5819], ["N", 0.3356, 0.5043, 0.5834], ["N", 0.5012, 0.8349, 0.586], ["N", 0.4987, 0.3304, 0.5845], ["N", 0.6675, 0.6701, 0.5829], ["N", 0.8307, 0.9998, 0.5824], ["N", 0.6694, 0.1669, 0.5836], ["N", 0.8314, 0.4954, 0.5852], ["N", 0.9955, 0.8321, 0.586], ["N", 0.0037, 0.3363, 0.5833], ["Ga", 0.167, 0.6677, 0.5423], ["Ga", 0.3333, 0.9995, 0.543], ["Ga", 0.1678, 0.1684, 0.5413], ["Ga", 0.3336, 0.5006, 0.5421], ["Ga", 0.5007, 0.8341, 0.5432], ["Ga", 0.5003, 0.3324, 0.5428], ["Ga", 0.6674, 0.6678, 0.5421], ["Ga", 0.8321, 0.9997, 0.5415], ["Ga", 0.6669, 0.1671, 0.5426], ["Ga", 0.8324, 0.4986, 0.5433], ["Ga", 0.9991, 0.8319, 0.5431], ["Ga", 0.0007, 0.3338, 0.5422], ["N", 0.0, 0.5, 0.5287], ["N", 0.1667, 0.8333, 0.5287], ["N", 0.0, 0.0, 0.5287], ["N", 0.1667, 0.3333, 0.5287], ["N", 0.3333, 0.6667, 0.5287], ["N", 0.3333, 0.1667, 0.5287], ["N", 0.5, 0.5, 0.5287], ["N", 0.6667, 0.8333, 0.5287], ["N", 0.5, 0.0, 0.5287], ["N", 0.6667, 0.3333, 0.5287], ["N", 0.8333, 0.6667, 0.5287], ["N", 0.8333, 0.1667, 0.5287], ["Ga", 0.0, 0.5, 0.487], ["Ga", 0.1667, 0.8333, 0.487], ["Ga", 0.0, 0.0, 0.487], ["Ga", 0.1667, 0.3333, 0.487], ["Ga", 0.3333, 0.6667, 0.487], ["Ga", 0.3333, 0.1667, 0.487], ["Ga", 0.5, 0.5, 0.487], ["Ga", 0.6667, 0.8333, 0.487], ["Ga", 0.5, 0.0, 0.487], ["Ga", 0.6667, 0.3333, 0.487], ["Ga", 0.8333, 0.6667, 0.487], ["Ga", 0.8333, 0.1667, 0.487], ["N", 0.1667, 0.6667, 0.4734], ["N", 0.3333, 1.0, 0.4734], ["N", 0.1667, 0.1667, 0.4734], ["N", 0.3333, 0.5, 0.4734], ["N", 0.5, 0.8333, 0.4734], ["N", 0.5, 0.3333, 0.4734], ["N", 0.6667, 0.6667, 0.4734], ["N", 0.8333, 1.0, 0.4734], ["N", 0.6667, 0.1667, 0.4734], ["N", 0.8333, 0.5, 0.4734], ["N", 0.0, 0.8333, 0.4734], ["N", 1.0, 0.3333, 0.4734], ["Ga", 0.1667, 0.6667, 0.4317], ["Ga", 0.3333, 1.0, 0.4317], ["Ga", 0.1667, 0.1667, 0.4317], ["Ga", 0.3333, 0.5, 0.4317], ["Ga", 0.5, 0.8333, 0.4317], ["Ga", 0.5, 0.3333, 0.4317], ["Ga", 0.6667, 0.6667, 0.4317], ["Ga", 0.8333, 1.0, 0.4317], ["Ga", 0.6667, 0.1667, 0.4317], ["Ga", 0.8333, 0.5, 0.4317], ["Ga", 0.0, 0.8333, 0.4317], ["Ga", 1.0, 0.3333, 0.4317], ["N", 0.0, 0.5, 0.4181], ["N", 0.1667, 0.8333, 0.4181], ["N", 0.0, 0.0, 0.4181], ["N", 0.1667, 0.3333, 0.4181], ["N", 0.3333, 0.6667, 0.4181], ["N", 0.3333, 0.1667, 0.4181], ["N", 0.5, 0.5, 0.4181], ["N", 0.6667, 0.8333, 0.4181], ["N", 0.5, 0.0, 0.4181], ["N", 0.6667, 0.3333, 0.4181], ["N", 0.8333, 0.6667, 0.4181], ["N", 0.8333, 0.1667, 0.4181], ["Ga", 0.0, 0.5, 0.3764], ["Ga", 0.1667, 0.8333, 0.3764], ["Ga", 0.0, 0.0, 0.3764], ["Ga", 0.1667, 0.3333, 0.3764], ["Ga", 0.3333, 0.6667, 0.3764], ["Ga", 0.3333, 0.1667, 0.3764], ["Ga", 0.5, 0.5, 0.3764], ["Ga", 0.6667, 0.8333, 0.3764], ["Ga", 0.5, 0.0, 0.3764], ["Ga", 0.6667, 0.3333, 0.3764], ["Ga", 0.8333, 0.6667, 0.3764], ["Ga", 0.8333, 0.1667, 0.3764], ["N", 0.1667, 0.6667, 0.3627], ["N", 0.3333, 1.0, 0.3627], ["N", 0.1667, 0.1667, 0.3627], ["N", 0.3333, 0.5, 0.3627], ["N", 0.5, 0.8333, 0.3627], ["N", 0.5, 0.3333, 0.3627], ["N", 0.6667, 0.6667, 0.3627], ["N", 0.8333, 1.0, 0.3627], ["N", 0.6667, 0.1667, 0.3627], ["N", 0.8333, 0.5, 0.3627], ["N", 0.0, 0.8333, 0.3627], ["N", 1.0, 0.3333, 0.3627], ["H", 0.3333, 1.0, 0.341], ["H", 0.1667, 0.1667, 0.341], ["H", 0.3333, 0.5, 0.341], ["H", 0.5, 0.8333, 0.341], ["H", 0.6667, 0.6667, 0.341], ["H", 0.6667, 0.1667, 0.341], ["H", 0.8333, 0.5, 0.341], ["H", 0.0, 0.8333, 0.341], ["H", 1.0, 0.3333, 0.341], ["Ga", 0.9936, 0.4969, 0.0028], ["Ga", 0.1649, 0.82, 0.9965], ["Ga", 0.004, 0.9978, 0.0029], ["Ga", 0.1654, 0.3287, 0.0003], ["Ga", 0.3285, 0.6628, 0.9997], ["Ga", 0.3263, 0.1586, 0.0024], ["Ga", 0.5004, 0.4962, 0.9989], ["Ga", 0.667, 0.8435, 0.9974], ["Ga", 0.4981, 0.0058, 0.9969], ["Ga", 0.6696, 0.3392, 0.0045], ["Ga", 0.8336, 0.6738, 0.9997], ["Ga", 0.8356, 0.1641, 0.0014], ["N", 0.1622, 0.6593, 0.0148], ["N", 0.3284, 0.9901, 0.013], ["N", 0.1684, 0.1685, 0.0158], ["N", 0.3343, 0.4966, 0.0124], ["N", 0.4961, 0.8362, 0.0116], ["N", 0.4978, 0.3293, 0.0146], ["N", 0.6625, 0.6708, 0.0117], ["N", 0.8351, 0.9979, 0.0145], ["N", 0.6678, 0.1679, 0.013], ["N", 0.8329, 0.5076, 0.0154], ["N", 0.0062, 0.8314, 0.0136], ["N", 0.0005, 0.3321, 0.0142], ["Ga", 0.1665, 0.6669, 0.0555], ["Ga", 0.3323, 0.9969, 0.0546], ["Ga", 0.1671, 0.1674, 0.0564], ["Ga", 0.3335, 0.4995, 0.0546], ["Ga", 0.4995, 0.8342, 0.054], ["Ga", 0.4989, 0.3331, 0.0559], ["Ga", 0.666, 0.6679, 0.0542], ["Ga", 0.8331, 0.9989, 0.0556], ["Ga", 0.666, 0.1655, 0.0553], ["Ga", 0.8342, 0.5024, 0.0564], ["Ga", 0.002, 0.8326, 0.055], ["Ga", 0.0006, 0.3332, 0.0556], ["N", 0.0, 0.5, 0.069], ["N", 0.1667, 0.8333, 0.069], ["N", 0.0, 0.0, 0.069], ["N", 0.1667, 0.3333, 0.069], ["N", 0.3333, 0.6667, 0.069], ["N", 0.3333, 0.1667, 0.069], ["N", 0.5, 0.5, 0.069], ["N", 0.6667, 0.8333, 0.069], ["N", 0.5, 0.0, 0.069], ["N", 0.6667, 0.3333, 0.069], ["N", 0.8333, 0.6667, 0.069], ["N", 0.8333, 0.1667, 0.069], ["Ga", 0.0, 0.5, 0.1106], ["Ga", 0.1667, 0.8333, 0.1106], ["Ga", 0.0, 0.0, 0.1106], ["Ga", 0.1667, 0.3333, 0.1106], ["Ga", 0.3333, 0.6667, 0.1106], ["Ga", 0.3333, 0.1667, 0.1106], ["Ga", 0.5, 0.5, 0.1106], ["Ga", 0.6667, 0.8333, 0.1106], ["Ga", 0.5, 0.0, 0.1106], ["Ga", 0.6667, 0.3333, 0.1106], ["Ga", 0.8333, 0.6667, 0.1106], ["Ga", 0.8333, 0.1667, 0.1106], ["N", 0.1667, 0.6667, 0.1243], ["N", 0.3333, 1.0, 0.1243], ["N", 0.1667, 0.1667, 0.1243], ["N", 0.3333, 0.5, 0.1243], ["N", 0.5, 0.8333, 0.1243], ["N", 0.5, 0.3333, 0.1243], ["N", 0.6667, 0.6667, 0.1243], ["N", 0.8333, 1.0, 0.1243], ["N", 0.6667, 0.1667, 0.1243], ["N", 0.8333, 0.5, 0.1243], ["N", 0.0, 0.8333, 0.1243], ["N", 1.0, 0.3333, 0.1243], ["Ga", 0.1667, 0.6667, 0.166], ["Ga", 0.3333, 1.0, 0.166], ["Ga", 0.1667, 0.1667, 0.166], ["Ga", 0.3333, 0.5, 0.166], ["Ga", 0.5, 0.8333, 0.166], ["Ga", 0.5, 0.3333, 0.166], ["Ga", 0.6667, 0.6667, 0.166], ["Ga", 0.8333, 1.0, 0.166], ["Ga", 0.6667, 0.1667, 0.166], ["Ga", 0.8333, 0.5, 0.166], ["Ga", 0.0, 0.8333, 0.166], ["Ga", 1.0, 0.3333, 0.166], ["N", 0.0, 0.5, 0.1796], ["N", 0.1667, 0.8333, 0.1796], ["N", 0.0, 0.0, 0.1796], ["N", 0.1667, 0.3333, 0.1796], ["N", 0.3333, 0.6667, 0.1796], ["N", 0.3333, 0.1667, 0.1796], ["N", 0.5, 0.5, 0.1796], ["N", 0.6667, 0.8333, 0.1796], ["N", 0.5, 0.0, 0.1796], ["N", 0.6667, 0.3333, 0.1796], ["N", 0.8333, 0.6667, 0.1796], ["N", 0.8333, 0.1667, 0.1796], ["Ga", 0.0, 0.5, 0.2213], ["Ga", 0.1667, 0.8333, 0.2213], ["Ga", 0.0, 0.0, 0.2213], ["Ga", 0.1667, 0.3333, 0.2213], ["Ga", 0.3333, 0.6667, 0.2213], ["Ga", 0.3333, 0.1667, 0.2213], ["Ga", 0.5, 0.5, 0.2213], ["Ga", 0.6667, 0.8333, 0.2213], ["Ga", 0.5, 0.0, 0.2213], ["Ga", 0.6667, 0.3333, 0.2213], ["Ga", 0.8333, 0.6667, 0.2213], ["Ga", 0.8333, 0.1667, 0.2213], ["N", 0.1667, 0.6667, 0.2349], ["N", 0.3333, 1.0, 0.2349], ["N", 0.1667, 0.1667, 0.2349], ["N", 0.3333, 0.5, 0.2349], ["N", 0.5, 0.8333, 0.2349], ["N", 0.5, 0.3333, 0.2349], ["N", 0.6667, 0.6667, 0.2349], ["N", 0.8333, 1.0, 0.2349], ["N", 0.6667, 0.1667, 0.2349], ["N", 0.8333, 0.5, 0.2349], ["N", 0.0, 0.8333, 0.2349], ["N", 1.0, 0.3333, 0.2349], ["H", 0.3333, 1.0, 0.2567], ["H", 0.1667, 0.1667, 0.2567], ["H", 0.3333, 0.5, 0.2567], ["H", 0.5, 0.8333, 0.2567], ["H", 0.6667, 0.6667, 0.2567], ["H", 0.6667, 0.1667, 0.2567], ["H", 0.8333, 0.5, 0.2567], ["H", 0.0, 0.8333, 0.2567], ["H", 1.0, 0.3333, 0.2567], ["O", 0.7544, 0.3412, 0.7007], ["B", 0.1708, 0.2584, 0.8041], ["O", 0.6817, 0.5324, 0.7735], ["O", 0.0916, 0.9713, 0.9014], ["O", 0.3339, 0.85, 0.8024], ["B", 0.0704, 0.1441, 0.9516], ["B", 0.0543, 0.6338, 0.6907], ["O", 0.7442, 0.86, 0.6872], ["B", 0.728, 0.2405, 0.8341], ["O", 0.2087, 0.1442, 0.7174], ["O", 0.5522, 0.5573, 0.8887], ["B", 0.8205, 0.7361, 0.9361], ["B", 0.5375, 0.2, 0.8075], ["B", 0.0334, 0.3226, 0.734], ["O", 0.5852, 0.1688, 0.7315], ["O", 0.1385, 0.8566, 0.8224], ["O", 0.7316, 0.6178, 0.921], ["B", 0.6369, 0.2143, 0.7035], ["B", 0.7929, 0.6764, 0.8447], ["B", 0.9111, 0.2603, 0.8638], ["O", 0.215, 0.8981, 0.7337], ["B", 0.2964, 0.2511, 0.6982], ["B", 0.1587, 0.5969, 0.6494], ["O", 0.9673, 0.5431, 0.7111], ["O", 0.2495, 0.2603, 0.7815], ["O", 0.3122, 0.6315, 0.8139], ["O", 0.3436, 0.5186, 0.673], ["O", 0.7062, 0.7027, 0.8301], ["O", 0.0615, 0.2161, 0.7364], ["O", 0.3981, 0.5075, 0.7872], ["O", 0.4835, 0.2792, 0.8173], ["B", 0.8531, 0.3746, 0.7877], ["O", 0.52, 0.7522, 0.6657], ["O", 0.8543, 0.7255, 0.9628], ["Y", 0.8077, 0.7342, 0.7888], ["O", 0.0773, 0.1337, 0.8154], ["O", 0.5467, 0.1849, 0.7789], ["Y", 0.3594, 0.1139, 0.7486], ["O", 0.7223, 0.0613, 0.9196], ["B", 0.6503, 0.1815, 0.7598], ["B", 0.4451, 0.5081, 0.8693], ["B", 0.1379, 0.0586, 0.645], ["B", 0.5621, 0.4411, 0.6994], ["O", 0.6657, 0.9074, 0.9609], ["O", 0.1595, 0.7544, 0.9592], ["O", 0.8637, 0.163, 0.6341], ["O", 0.2822, 0.6246, 0.9624], ["B", 0.1, 0.8347, 0.7468], ["O", 0.516, 0.0259, 0.6373], ["O", 0.254, 0.0978, 0.8642], ["B", 0.0989, 0.8369, 0.6617], ["B", 0.0904, 0.5274, 0.7685], ["O", 0.4367, 0.3088, 0.7022], ["O", 0.439, 0.417, 0.8478], ["B", 0.5689, 0.3881, 0.9505], ["O", 0.5613, 0.1384, 0.6813], ["O", 0.2761, 0.0225, 0.7881], ["O", 0.0437, 0.0286, 0.9654], ["O", 0.1479, 0.8065, 0.6381], ["B", 0.8107, 0.4102, 0.95], ["O", 0.6298, 0.5042, 0.7242], ["O", 0.155, 0.6133, 0.6783], ["O", 0.205, 0.657, 0.7721], ["B", 0.1933, 0.6584, 0.9487], ["O", 0.77, 0.604, 0.636], ["O", 0.0045, 0.3476, 0.8829], ["B", 0.6394, 0.5383, 0.6473], ["B", 0.6894, 0.6073, 0.8931], ["O", 0.5067, 0.0801, 0.9587], ["O", 0.7738, 0.2404, 0.862], ["O", 0.3029, 0.654, 0.6389], ["O", 0.125, 0.2807, 0.9611], ["B", 0.5715, 0.151, 0.6509], ["O", 0.3243, 0.1416, 0.9637], ["O", 0.0935, 0.9581, 0.6655], ["B", 0.371, 0.3824, 0.7761], ["O", 0.8172, 0.3428, 0.8161], ["O", 0.0234, 0.1208, 0.9232], ["O", 0.5044, 0.4514, 0.9607], ["O", 0.2278, 0.2779, 0.6781], ["O", 0.8675, 0.8655, 0.923], ["O", 0.7226, 0.8566, 0.6364], ["O", 0.6284, 0.2789, 0.6382], ["B", 0.5955, 0.4723, 0.752], ["O", 0.5952, 0.147, 0.8267], ["O", 0.7506, 0.8935, 0.7754], ["Y", 0.6184, 0.1652, 0.9047], ["B", 0.0121, 0.1228, 0.8409], ["B", 0.9892, 0.9794, 0.9166], ["B", 0.6633, 0.8241, 0.6623], ["B", 0.1242, 0.0352, 0.8756], ["O", 0.7989, 0.359, 0.9237], ["O", 0.9078, 0.6892, 0.8283], ["O", 0.4938, 0.2494, 0.8679], ["O", 0.135, 0.5784, 0.9235], ["O", 0.9257, 0.0901, 0.6759], ["O", 0.7861, 0.2971, 0.7646], ["O", 0.5181, 0.5104, 0.634], ["B", 0.9293, 0.1067, 0.6472], ["B", 0.4725, 0.3168, 0.845], ["O", 0.9532, 0.9873, 0.7162], ["O", 0.2655, 0.1224, 0.6341], ["O", 0.7891, 0.6401, 0.8726], ["O", 0.5143, 0.2695, 0.9328], ["O", 0.942, 0.3142, 0.7141], ["B", 0.2845, 0.7141, 0.7962], ["B", 0.3779, 0.1173, 0.8758], ["O", 0.9345, 0.1867, 0.8436], ["O", 0.1021, 0.4308, 0.7526], ["O", 0.4017, 0.0346, 0.8922], ["O", 0.0425, 0.7466, 0.6844], ["B", 0.7031, 0.9717, 0.7698], ["B", 0.2489, 0.9116, 0.8038], ["B", 0.737, 0.0323, 0.9472], ["O", 0.1964, 0.3654, 0.6353], ["O", 0.99, 0.7818, 0.7613], ["B", 0.8891, 0.4012, 0.7088], ["O", 0.6264, 0.5043, 0.6759], ["O", 0.0167, 0.0437, 0.8623], ["O", 0.455, 0.3663, 0.7573], ["B", 0.438, 0.1508, 0.9522], ["O", 0.9297, 0.4436, 0.9649], ["O", 0.0436, 0.519, 0.6347], ["B", 0.2593, 0.3904, 0.6602], ["B", 0.0679, 0.1138, 0.722], ["B", 0.0484, 0.7322, 0.8353], ["O", 0.0856, 0.6617, 0.8525], ["Y", 0.9885, 0.3293, 0.9309], ["B", 0.8722, 0.9733, 0.6923], ["O", 0.3448, 0.5407, 0.8711], ["B", 0.3027, 0.5081, 0.806], ["Y", 0.1787, 0.5763, 0.8783], ["O", 0.0243, 0.0722, 0.6327], ["O", 0.1917, 0.3833, 0.8153], ["B", 0.3954, 0.6433, 0.6593], ["O", 0.9756, 0.498, 0.7842], ["O", 0.6516, 0.0477, 0.7642], ["O", 0.6979, 0.4115, 0.9641], ["O", 0.8366, 0.1538, 0.9621]]}, "definitions": "The barrier for holes is the channel's valence edge less the insulator's, and that for electrons is the insulator's conduction edge less the channel's. By our own rule, the glass's valence edge passes over one filled level for every 20 anions, which in oxides usually puts it 0.2 to 0.7 eV under the highest, and with nitrogen can put it further. Its conduction edge passes over up to as many empty levels that are spread over fewer than ten atoms.", "run_times": ["r²SCAN and HSE06 on the channel's crystal (4 atoms): 11 s on 16 vCPUs (Intel Xeon).", "melt, quench and vibrations of the glass with PET-MAD, 6 runs (125 atoms): 1,963 to 2,619 s each on 4 vCPUs (AMD EPYC).", "r²SCAN relaxation of the glass in the DFT code, 6 runs (125 atoms): 328 to 1,206 s each on 16 vCPUs (Intel Xeon).", "levels of the glass in the DFT code, once with HSE06 and twice with dielectric-dependent PBE0, 6 runs (125 atoms): 418 to 707 s each on 16 vCPUs (Intel Xeon).", "melt and quench of the insulator on the channel with PET-MAD, 10 runs (307 atoms): 665 to 2,679 s each on 16 vCPUs (AMD EPYC, Intel Xeon).", "r²SCAN relaxation of the stack in the DFT code, 10 runs (397 atoms): 357 to 1,214 s each on 16 vCPUs (Intel Xeon)."]}